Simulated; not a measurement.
{"formula": "Rb2AgAs3Se6", "space_group": "P2_1/c", "property": "point defect", "of": {"defect": "As on Ag's site"}, "method": {"name": "DD-RSH-CAM supercell at one k-point, with the atoms held where r²SCAN+rVV10 left them after a search in PBEsol, and corrected for its size", "program": "VASP 6.6.1, with our DFT code for the band gap and the permittivities, and pydefect 0.10.1 for the correction"}, "notes": ["Charges from +4 to 0 were calculated, in a supercell of 96 atoms whose images lie 14.9 Å apart. There, at one mean-value k-point, away from Γ, VASP relaxed 18 defect structures with PBEsol, and then, with r²SCAN+rVV10, the best at each charge that the defect held. A relaxation stops, often at its first step in the second functional, once it is predicted to gain under 4 meV more in the first or 8 meV in the second, and that gain is counted. One that runs out of steps may have up to 50 meV left. The size correction (after Kumagai and Oba) uses a static permittivity of 8.1 to 10.9 by axis.", "Only the nearest neighbours are listed, so longer bonds may be left out.", "The remaining notes are on the crystal's structure and ground state.", "r²SCAN+rVV10 puts Cu's and Ag's filled d levels too high, so such a compound's gap is typically 0.6 to 1.1 eV too narrow, and can close."], "caution": "Some of these results are doubtful; see the notes after them.", "structure": {"cell": {"a": 12.712, "b": 7.702, "c": 18.233, "beta": 128.44}, "sites": [["Rb", "4e", 0.0799, 0.1105, 0.2328], ["Rb", "4e", 0.2763, 0.6299, 0.6104], ["Ag", "4e", 0.0285, 0.0057, 0.425], ["As", "4e", 0.2811, 0.0905, 0.6541], ["As", "4e", 0.3399, 0.5442, 0.3684], ["As", "4e", 0.3898, 0.1613, 0.5065], ["Se", "4e", 0.0858, 0.2358, 0.0505], ["Se", "4e", 0.1578, 0.6783, 0.231], ["Se", "4e", 0.2241, 0.1051, 0.9182], ["Se", "4e", 0.2531, 0.5832, 0.9567], ["Se", "4e", 0.3855, 0.2113, 0.8086], ["Se", "4e", 0.4567, 0.2354, 0.6606]], "relaxed_in": "r²SCAN+rVV10", "starting_structure": "a measured one from the Crystallography Open Database"}, "values": {"host_band_gap_eV": 2.63, "stable_charges": [2, 0], "further_charges_may_be_stable": true, "transition_levels": [{"charges": "+2/0", "above_valence_band_eV": 1.05, "below_conduction_band_eV": 1.58}]}, "ground_state": {"method": "r²SCAN+rVV10", "program": "our DFT code", "energy_above_hull_meV_per_atom": 0, "magnetic_order": "none"}, "notes_on_the_results": {"notes": ["VASP then ran DD-RSH-CAM on three of the defect's structures and on the perfect cell, with the atoms held. Those are the states that were stable in r²SCAN or might become so, and the hybrid hasn't tested any other charge. The valence-band top is the perfect cell's highest level, moved by r²SCAN's step from its k-point to the true top, and the gap of 2.6 eV is DD-RSH-CAM's by our DFT code. DD-RSH-CAM's share of exact exchange falls from 100% at short range to 16% at long range, which is the inverse of the crystal's electronic permittivity, and is half way between at 0.4 Å.", "As the Fermi level rises through the gap, the defect's charge goes from +2 to 0. (+2/0) lies 1.05 eV above the valence-band top and 1.58 eV below the conduction-band bottom. It takes more than one electron at once (negative U), and there the charge +1 lies 0.13 eV higher. No negative state was found to be stable in the gap.", "Counting from the valence-band top, the study from r²SCAN+rVV10's energies, in HSE06's gap of 2.1 eV, has (+2/0) at 0.59 eV. That puts (+2/0) 1.55 eV below HSE06's conduction-band bottom.", "At a charge of +2, it has 4 Se at 2.44 to 2.71 Å, where Ag had 4 Se at 2.63 to 2.77 Å, and lies 0.7 Å off the site, and one Se atom has moved 0.8 Å towards the defect's site. At a charge of 0, it has 3 Se at 2.45 to 2.86 Å and 1 As at 2.63 Å, where Ag had 4 Se at 2.63 to 2.77 Å (of which 1 Se is now 3.08 Å away), and lies 0.7 Å off the site.", "No run was made at a negative charge, since the search stops where PBEsol shows no level of the defect's own for more electrons, so such a state isn't ruled out."], "on_the_method": {"known_error": "This sort of defect wasn't checked systematically, but donors' levels deeper than 0.1 eV were 0.4 eV from measured ones on average, and anion vacancies' 0.2 eV."}}, "run_times": {"this_property": ["Our DFT code, r²SCAN DFPT permittivity and Born charges with their ground state (48 atoms, 12 k-points, further k-points of its own for the field's response): 3.3 min on 16 vCPUs (Intel Xeon).", "Our DFT code, RPA@r²SCAN dielectric matrix at one q-point with its ground state (48 atoms, 1 k-point, 5,833 empty bands, 100 eV screening cutoff): 20 min on 16 vCPUs (Intel Xeon).", "Our DFT code, DD-RSH-CAM single point (48 atoms, 4 k-points): 32 min on 32 vCPUs (Intel Xeon).", "Our DFT code, DD-RSH-CAM's screened stand-in single point with band energies (48 atoms, 4 k-points, bands at 3 k-points): 2.8 h on 32 vCPUs (Intel Xeon).", "Our DFT code, r²SCAN single point, 2 runs (48 atoms): 16 s (12 k-points) and 36 s (32 k-points) on 16 vCPUs (Intel Xeon).", "Our DFT code, r²SCAN single point with band energies, 4 runs (48 atoms): from 36 s (18 k-points, bands at 4 k-points) to 1.9 min (12 k-points, bands at 43 k-points) on 16 vCPUs, summing to 4.4 min.", "Our DFT code, HSE06 single point with band energies (48 atoms, 4 k-points, bands at 3 k-points): 3.0 h on 32 vCPUs (Intel Xeon).", "Our DFT code, r²SCAN DFPT Γ-point phonons, permittivity and Born charges with their ground state (48 atoms, 12 k-points, further k-points of its own for the field's response): 9.8 min on 16 vCPUs (Intel Xeon).", "pydefect, finite-size charge corrections, 17 runs: 1 to 3 s each on 4 vCPUs, summing to 37 s.", "Its runs, timed or not, include those on the perfect crystal, and the semilocal search for the defect's structures."]}}